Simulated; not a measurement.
{"formula": "Zr2PdGe2", "space_group": "C2/m", "property": "relaxed structure and formation energy", "method": {"name": "r²SCAN", "program": "dft", "known_error": "On alloys and other crystals with few anions or none in our tests, it missed measured formation enthalpies by 0.05 eV per atom and volumes by 1.5% on average. Its competing phases and elements may have used any of our builds. Put on one zero, their energies agreed within 0.13 meV per atom in nine of ten, but about one magnetic run in fifty ended in another state."}, "notes": ["A learned potential took the relaxation's first steps, and DFT finished it. No distortion of lower symmetry was looked for, except any that an order of spins or orbitals brings, so the crystal may be unstable against one.", "The hull is built from a list of measured and predicted phases of these elements, in the same method. Most of those were relaxed by a learned potential and then loosely by DFT, which in a few left the potential's cell as it was.", "In our tests the cohesive energies of 22 transition metals missed by 0.4 eV per atom on average, and a compound carries its elements' errors in proportion.", "The states at the Fermi level are averaged over about 0.1 eV.", "A label such as Zr1 counts that element's sites, in the structure's order.", "The formation energy is relative to ω-Zr (lower in r²SCAN than its usual form), fcc Pd (ferromagnetic in r²SCAN, unlike the real metal; the moments lower that metal by about 10 meV per Pd atom) and diamond Ge.", "Our list of phases has no other structure of this formula, so none was compared."], "structure": {"cell": {"a": 10.39, "b": 4.029, "c": 9.698, "beta": 117.69}, "sites": [["Zr", "4i", 0.0077, 0, 0.1813], ["Zr", "4i", 0.1896, 0, 0.6015], ["Pd", "4i", 0.2856, 0, 0.1437], ["Ge", "4i", 0.3655, 0, 0.9292], ["Ge", "4i", 0.4696, 0, 0.6131]], "relaxed_in": "r²SCAN", "before_relaxation": {"source": "a calculated one from the Alexandria database", "space_group": "C2/m", "cell": {"a": 10.436, "b": 4.057, "c": 9.736, "beta": 117.58}, "sites": [["Zr", "4i", 0.0081, 0, 0.1815], ["Zr", "4i", 0.189, 0, 0.6016], ["Pd", "4i", 0.2861, 0, 0.1446], ["Ge", "4i", 0.3651, 0, 0.9289], ["Ge", "4i", 0.4677, 0, 0.6126]]}}, "values": {"formation_energy_eV_per_atom": -0.861, "energy_above_hull_meV_per_atom": 59, "cohesive_energy_eV_per_atom": 5.51, "band_gap_eV": 0.0, "states_at_fermi_level_per_eV_per_atom": 0.48, "unenhanced_sommerfeld_coefficient_mJ_per_K2_per_mol_of_atoms": 1.14, "density_g_per_cm3": 8.02, "volume_Å3_per_atom": 17.97, "magnetic_order": "none", "dimensions_of_bonding": 3, "is_polar": false, "nearest_neighbours_Å": {"Pd–Ge": 2.45, "Zr–Ge": 2.77}, "neighbours": {"Zr1": "6 Ge (2 at 2.77, 2 at 2.87 and 2 at 2.98 Å), 4 Pd (2 at 2.96, 1 at 3.07 and 1 at 3.21 Å) and 5 Zr at 3.44 to 3.61 Å [1 more Ge at 3.51 Å]", "Zr2": "6 Ge at 2.82 to 3.09 Å, 2 Pd at 3.10 Å and 7 Zr at 3.44 to 3.61 Å", "Pd": "4 Ge (2 at 2.45, 1 at 2.54 and 1 at 2.57 Å) and 6 Zr at 2.96 to 3.21 Å", "Ge1": "3 Pd (2 at 2.45 and 1 at 2.57 Å), 1 Ge at 2.48 Å and 5 Zr (1 at 2.84, 2 at 2.87 and 2 at 2.98 Å)", "Ge2": "1 Pd at 2.54 Å, 1 Ge at 2.55 Å and 7 Zr at 2.77 to 3.09 Å"}, "shortest_distances_of_other_pairs_Å": {"Pd–Pd": 3.23}, "lowest_mixture_of_other_formulas": [{"formula": "ZrPdGe", "space_group": "Pnma", "share_of_atoms": 0.6, "formation_energy_eV_per_atom": -0.95, "structure_is_from": "the Materials Project"}, {"formula": "ZrGe", "space_group": "Pnma", "share_of_atoms": 0.4, "formation_energy_eV_per_atom": -0.875, "structure_is_from": "the Materials Project"}], "energy_above_that_mixture_meV_per_atom": 59}, "notes_on_the_results": {"notes": ["No lower state came from starting with parallel or opposed spins."]}, "run_times": {"relaxation_and_ground_state": ["The learned potential PET-MAD, first guess at the structure, which DFT may not use (10 atoms): 13 s on 4 vCPUs (AMD EPYC).", "r²SCAN single point, 2 runs (10 atoms): 13 s (200 k-points, light settings) and 18 s (64 k-points, spin-polarised) on 4 vCPUs (AMD EPYC).", "r²SCAN single point, 9 runs: from 10 s (10 atoms, 200 k-points, spin-polarised, light settings) to 21 s (20 atoms, 100 k-points, spin-polarised, light settings) on 16 vCPUs (AMD EPYC), summing to 2.0 min.", "r²SCAN relaxation (10 atoms, 240 k-points, 7 steps): 20 s on 16 vCPUs (AMD EPYC).", "r²SCAN single point with band energies (10 atoms, 288 k-points, bands at 346 k-points): 15 s on 16 vCPUs (AMD EPYC).", "Together these used 44 vCPU-minutes."]}}